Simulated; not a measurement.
{"formula": "Li2Cu3(SeO3)2(SeO4)2", "space_group": "C2/c", "property": "band gap", "method": {"name": "HSE06, without phonons or spin–orbit coupling", "program": "dft", "known_error": "In our tests on nine magnetic oxides of copper, HSE06's gap was always wider than the measured one, by 1.4 eV on average."}, "notes": ["Whether the gap is direct is judged in the zone of the magnetic cell, which is twice as large as the crystal's primitive cell and folds its bands.", "Excitations within a partly filled d shell can absorb light far below this gap.", "The remaining notes are on the crystal's structure and ground state.", "r²SCAN can choose the wrong magnetic order, or give one to a crystal that really has none."], "values": {"band_gap_eV": 4.16, "gap_type": "indirect, but nearly direct", "least_direct_gap_eV": 4.17, "sizes_of_the_largest_moments_within_atomic_spheres_μB": {"Cu": 0.76}}, "structure": {"cell": {"a": 21.024, "b": 4.987, "c": 14.586, "beta": 129.71}, "sites": [["Li", "8f", 0.1806, 0.0129, 0.376], ["Cu", "4a", 0, 0, 0], ["Cu", "8f", 0.1143, 0.4942, 0.9696], ["Se", "8f", 0.082, 0.4714, 0.7073], ["Se", "8f", 0.1857, 0.0243, 0.0982], ["O", "8f", 0.0047, 0.3495, 0.366], ["O", "8f", 0.081, 0.2786, 0.6126], ["O", "8f", 0.0857, 0.1651, 0.0103], ["O", "8f", 0.0962, 0.2813, 0.8105], ["O", "8f", 0.1572, 0.311, 0.2661], ["O", "8f", 0.1728, 0.1765, 0.4926], ["O", "8f", 0.2216, 0.3112, 0.0818]], "relaxed_in": "r²SCAN", "starting_structure": "a calculated one from the Materials Project"}, "ground_state": {"method": "r²SCAN", "program": "dft", "energy_above_hull_meV_per_atom": 0, "band_gap_eV": 1.55, "magnetic_order": "antiferromagnetic"}, "run_times": {"this_property": ["HSE06 single point with band energies (92 atoms, 4 k-points, bands at 3 k-points, spin-polarised): 3.0 min on 32 vCPUs (AMD EPYC)."]}}